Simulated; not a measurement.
{"formula": "Li2CdSiS4", "space_group": "Pmn2_1", "property": "point defect", "of": {"defect": "Si on Li's site"}, "method": {"name": "r²SCAN supercell at one k-point, searched from several starting structures in PBEsol, corrected for its size, and set against HSE06's band edges", "program": "VASP 6.6.1, with our DFT code for the band edges and the permittivity, and pydefect 0.10.1 for the correction"}, "notes": ["Charges from +3 to −1 were calculated, in a supercell of 64 atoms whose images lie 12.0 Å apart. There, at one mean-value k-point, away from Γ, VASP relaxed 21 defect structures with PBEsol, and then, with r²SCAN, the best at each charge that the defect held. A relaxation stops, often at its first step in the second functional, once it is predicted to gain under 4 meV more in the first or 8 meV in the second, and that gain is counted. One that runs out of steps may have up to 50 meV left. The size correction (after Kumagai and Oba) uses a static permittivity of 6.3 to 8.1 by axis.", "The remaining notes are on the crystal's structure and ground state.", "The gap in r²SCAN is typically 20 to 30% too narrow, by our tests."], "caution": "Some of these results are doubtful; see the notes after them.", "values": {"host_band_gap_eV": 3.87, "stable_charges": [3, 1, 0, -1], "transition_levels": [{"charges": "+3/+1", "above_valence_band_eV": 1.7, "below_conduction_band_eV": 2.17}, {"charges": "+1/0", "above_valence_band_eV": 2.86, "below_conduction_band_eV": 1.01}, {"charges": "0/-1", "above_valence_band_eV": 3.13, "below_conduction_band_eV": 0.74}], "formation_energy_with_fermi_level_at_valence_band_top_eV": {"+3": -3.17, "+2": -1.35, "+1": 0.23, "0": 3.09, "-1": 6.21}, "formation_energy_with_fermi_level_in_mid_gap_eV": 2.16, "growth_for_these_energies": {"favours_the_defect": "most", "chemical_potentials_from_elements_at_0_K_eV": {"Si": 0.0, "Li": -2.02}, "in_equilibrium_with": ["elemental Si", "solid SiS₂ from the Materials Project", "solid Cd₂SiS₄ from Alexandria"]}, "opposite_growth": {"chemical_potentials_from_elements_at_0_K_eV": {"Si": -2.91, "Li": -2.3}, "in_equilibrium_with": ["elemental S", "solid Li₄SiS₄ (structure by analogy)", "solid CdS from the Materials Project"], "adds_to_formation_energy_eV": 2.64}, "unpaired_electrons": {"+3": 0, "+1": 0, "0": 1, "-1": 0}, "capture_of_a_carrier": {"charge_before": 3, "captures": "electron", "zero_phonon_line_eV": 2.05, "relaxation_energy_eV": 0.87, "mean_phonon_energy_meV": 22, "huang_rhys_factor": 39.8, "classical_barrier_to_nonradiative_capture_eV": 0.4, "emission_peak_if_radiative_eV": 1.18, "emission_width_at_300_K_eV": 0.51}}, "structure": {"cell": {"a": 7.662, "b": 6.801, "c": 6.342}, "sites": [["Li", "4b", 0.2457, 0.1702, 0], ["Cd", "2a", 0, 0.3554, 0.4998], ["Si", "2a", 0, 0.6756, 1.0006], ["S", "2a", 0, 0.3761, 0.903], ["S", "2a", 0, 0.6947, 0.3361], ["S", "4b", 0.223, 0.8282, 0.8825]], "relaxed_in": "r²SCAN", "starting_structure": "a calculated one from the Open Quantum Materials Database"}, "ground_state": {"method": "r²SCAN", "program": "our DFT code", "energy_above_hull_meV_per_atom": 0, "magnetic_order": "none"}, "notes_on_the_results": {"notes": ["Aligned by the mean electrostatic potential, HSE06's valence-band top lies 0.46 eV below r²SCAN's, and its conduction-band bottom 0.17 eV above r²SCAN's, whose gap is 3.23 eV with the supercell's settings. Unless it is said below, a deep level stays put while those edges move, so its depth changes by that edge's shift.", "The level (+3/+1) takes more than one electron at once (negative U), and there the charge +2 lies 0.12 eV higher.", "At a charge of +3, it has 4 S at 2.18 Å, where Li had 4 S at 2.39 to 2.45 Å. At a charge of +1, it has 3 S at 2.35 to 2.41 Å, where Li had 4 S at 2.39 to 2.45 Å (of which 1 S is now 2.90 Å away), and lies 0.3 Å off the site. At a charge of 0, with one unpaired electron and 43% of the atoms' spin on one Si, it has 3 S at 2.33 to 2.64 Å and 1 Cd at 2.70 Å, where Li had 4 S at 2.39 to 2.45 Å (of which 1 S is now 3.36 Å away), and lies 1.1 Å off the site. At a charge of −1, it has 3 S at 2.38 to 2.81 Å and 1 Cd at 2.62 Å, where Li had 4 S at 2.39 to 2.45 Å (of which 1 S is now 3.32 Å away), and lies 1.1 Å off the site, and one Cd atom has moved 0.7 Å off its site.", "At a charge of +3 the defect can capture an electron from the conduction-band bottom, which frees 2.05 eV. The atoms then move, by 4.7 amu^½ Å in mass-weighted distance, and give 0.87 eV to phonons, so the emission peaks at 1.18 eV. Of that relaxation, 0.08 eV is the correction for the cell's size, mostly for the ions' polarisation beyond it. The motion and its forces are only those within the cell. By the forces that set off that motion, the phonons' mean energy is 22 meV, and so the Huang–Rhys factor is 40. That makes the band 0.32 eV wide at half its height in the cold, and 0.51 eV at 300 K. The two states' parabolas cross 0.40 eV up, which is the classical barrier to capture without light. Any error in HSE06's gap passes into these energies. This capture is at the level (+3/+2), 1.82 eV above the valence-band top and 2.05 eV below the conduction-band bottom. That isn't among the levels above, since the state at a charge of +2 misses being stable by 0.12 eV where it comes nearest. In that state, with one unpaired electron and 73% of the atoms' spin on one Si and two S, it has 4 S at 2.25 to 2.39 Å, where Li had 4 S at 2.39 to 2.45 Å. Stiff modes rule the phonons' mean energy, so the Huang–Rhys factor is a lower bound. In our tests in GaN, this method's emission peaks were 0.15 to 0.9 eV too low.", "With the Fermi level less than 1.06 eV above the valence-band top its energy is below zero, so it would form until it had pushed the Fermi level back.", "The size correction reaches 2.2 eV, so the energy at a charge of +3 is less sure. Only the nearest neighbours are listed, so longer bonds may be left out. HSE06 often makes so wide a gap too narrow, by a few tenths of an eV or, in the widest, by over 2 eV, so levels may lie further from one edge or both than is given, and one just inside the true gap may be missed. The edges' error also passes into the formation energies of charged states, and of those with a shallow or localised carrier."], "on_the_method": {"known_error": "This sort of defect wasn't checked systematically, but donors' levels deeper than 0.1 eV were 0.4 eV from measured ones on average, and anion vacancies' 0.6 eV; formation energies were 0.5 eV off for Schottky and Frenkel pairs, nearly all in halides, and a like calculation of neutral oxygen vacancies was 0.8 eV off."}}, "run_times": {"this_property": ["Our DFT code, r²SCAN single point (16 atoms, 36 k-points): 9 s on 4 vCPUs (AMD EPYC 9R45).", "Our DFT code, HSE06 single point with band energies (16 atoms, 3×3×3 k-mesh, bands at 2 k-points): 56 s on 16 vCPUs (AMD EPYC).", "Our DFT code, r²SCAN single point with band energies (16 atoms, 64 k-points, bands at 4 k-points): 23 s on 4 vCPUs (AMD EPYC).", "Our DFT code, r²SCAN DFPT Γ-point phonons, permittivity and Born charges with their ground state (16 atoms, 36 k-points, further k-points of its own for the field's response): 6 s on one H100 GPU.", "pydefect, finite-size charge corrections, 24 runs: 2 to 3 s each on 4 vCPUs, summing to 50 s.", "Its runs, timed or not, include those on the perfect crystal, and any on an element, but not those behind its hull of competing phases."]}}